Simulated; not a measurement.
{"step": "O–H → H on another O, sought towards the channel's middle, in a cell of charge +1", "site": "one of the stack's own O atoms", "place": "0.8 Å into the amorphous HfO₂ from interface 2, amorphous InGaZn₄O₇ over amorphous HfO₂", "stack": "amorphous HfO₂ on amorphous InGaZn₄O₇", "series": ["a proton's hop in amorphous HfO₂, towards the channel's middle, in a stack of amorphous HfO₂ on amorphous InGaZn₄O₇, by its depth at interface 2, amorphous InGaZn₄O₇ over amorphous HfO₂"], "model": "The clean cell has 263 atoms and is 11.0 × 11.0 Å in the plane. It repeats 14 Å of amorphous InGaZn₄O₇ and 12 Å of amorphous HfO₂, with no vacuum. The periodic stack has 14 Å of amorphous InGaZn₄O₇ and 12 Å of amorphous HfO₂, with two abrupt interfaces and no hydrogen. Both glasses were melted and quenched together, with walls to keep their cations from mixing, on the learned potential NEP89, and then annealed on the learned potential PET-MAD, while a restraint kept the layers from polarising along the normal. This one was chosen from 10 that r²SCAN relaxed, by their energies, gaps, built-in fields and odd coordinations. r²SCAN aged it by keeping whichever of 560 local disturbances lowered it, and relaxed its atoms and its period at a fixed area. It is one model of many possible local structures.", "method": "Plane-wave PAW DFT in our DFT code, with waves that fade out about a cutoff of 510 eV and end at 561, the one k-point (¼, ¼, ¼) and 0.01 eV of Gaussian smearing. A model of springs sketched routes for this step, with its possible partners and the sides from which they meet. A learned potential followed those, and proposed 2 routes. The meta-GGA r²SCAN took a single point at each one's top, and relaxed the ends of each, with all atoms free in a fixed lattice. It ran a climbing-image nudged elastic band of five inner images on 2 of them, and the one with about the lowest top is given, with a preference for the named bonds and for low ends. The screened hybrid HSE06 then relaxed that route's ends and band again. The values in the double range-separated hybrid HISS are single points on HSE06's structures. A charge's periodic images are removed by this study's own solution of Komsa and Pasquarello's model for layered dielectrics. A band edge is the bulk's in the same functional, lined up by the potential in its layer. Every functional's start, top and end were solved with a search for lower electronic states. This is one step at one site of one model, and another mechanism can be lower. The energies have no vibrations, tunnelling or temperature.", "known_errors": "Against 10 measured activation energies of H₂'s reaction with dangling bonds and of the H's loss, with zero-point terms, HSE06 was 0.35 eV off on average (16% of their size). That missed our marks, but beat predicting no change between like cases. The others' mean misses were: HISS 0.36 eV (17%), r²SCAN 0.39 eV (18%). At the Si and Ge of a channel, its barriers counted from H₂ in the gas were on average 0.33 eV too low (21%), and its energies to free an H atom 0.48 eV too high (18%). Some of the measured barriers count from H₂ dissolved in the oxide, which could move that first error by 0.1 eV (6%) either way. Those are all in Si, SiGe, SiC or SiO₂, and no other material's, passivant's or step's energy was checked. In 162 cases drawn at random, a wider search from another seed found a top over 0.1 eV lower in r²SCAN for 11, by up to 1.05 eV (65% of its barrier). In 124 cases, VASP's r²SCAN barrier on the same structures differed by 0.01 eV on average (0.9%).", "notes": ["In HSE06 the program warned that an end may lie above its minimum, which would make the barrier from it too low.", "In HSE06 an atom over 5 Å away moves by over 0.4 Å between the ends, so the energies may include a change in the stack itself.", "The two paths differ in whether Zn59–O122 changes, so some of the functionals' spread may come from that."], "conventions": "The reaction energy is the end's less the start's. Each is this route's own local minimum, with the reactants or the products side by side, and their lowest form can lie well under it. Atoms keep their numbers in the clean stack, but for added ones and the site's own H, which follow those, and z runs across the layers. Each near atom is given in one periodic image, so a bond may cross the cell's edge. An IAO charge is an atom's charge in our DFT code's intrinsic atomic orbitals. This thin cell's gap is wider than the bulk's, so it can hold a carrier on atoms that it would leave in a thick layer.", "bonds_in_HSE06": {"broken": ["O209–H264"], "formed": ["Zn59–O122", "O198–H264"]}, "barrier_eV": {"HSE06": 0.16, "HISS": 0.19, "r²SCAN": 0.18}, "reverse_barrier_eV": {"HSE06": 0.19, "HISS": 0.23, "r²SCAN": 0.16}, "reaction_energy_eV": {"HSE06": -0.03, "HISS": -0.04, "r²SCAN": 0.01}, "agreement_of_the_functionals": {"spread_of_the_barrier": "0.03 eV, or 19% of HSE06's barrier", "all_give_the_reaction_energy_one_sign": false}, "paths": {"HSE06": {"distance_along_it_angstrom": [0.0, 0.32, 0.76, 0.91, 1.25, 1.6, 1.94], "uncorrected_energy_eV": [0.0, 0.0, -0.01, 0.01, 0.16, 0.0, -0.03], "lengths_angstrom": {"Zn59–O122": [3.05, 2.78, 2.36, 2.31, 2.3, 2.3, 2.29], "O198–H264": [1.77, 1.76, 1.73, 1.63, 1.23, 1.02, 0.99], "O209–H264": [0.99, 0.98, 0.99, 1.0, 1.22, 1.58, 1.74]}}, "r²SCAN": {"distance_along_it_angstrom": [0.0, 0.27, 0.54, 0.73, 0.92, 1.1, 1.28], "uncorrected_energy_eV": [0.0, 0.05, 0.17, 0.09, 0.03, 0.01, 0.0], "lengths_angstrom": {"O198–H264": [1.77, 1.55, 1.23, 1.06, 1.02, 1.01, 1.0], "O209–H264": [0.99, 1.03, 1.23, 1.45, 1.61, 1.69, 1.75]}}}, "hydrogen's_vibrations_in_r²SCAN": {"moving_atoms_with_all_others_held": ["H264"], "harmonic_modes_per_cm": {"start": [864, 1016, 3116], "top": ["887i", 1303, 1567], "end": [1004, 1187, 3004]}, "zero_point_energy_to_add_eV": {"barrier": {"H": -0.132, "D": -0.093}, "reverse_barrier": {"H": -0.144, "D": -0.102}, "reaction_energy": {"H": 0.012, "D": 0.009}}}, "electrons_in_HSE06": {"gap of amorphous InGaZn₄O₇, eV": 2.47, "start": {"iao_charges": {"H264": 0.34, "O198": -1.33, "O209": -0.76}}, "top": {"iao_charges": {"H264": 0.33, "O198": -1.19, "O209": -0.8}}, "end": {"iao_charges": {"H264": 0.34, "O198": -1.09, "O209": -0.82}}}, "ends_in_HSE06": {"start": [{"atom": "H264", "bonds_angstrom": {"O209": 0.985}}, {"atom": "O198", "bonds_angstrom": {"Zn42": 1.905, "Zn38": 1.975, "Zn45": 1.978}, "bond_angles_degrees": [97.4, 122.4, 138.5]}, {"atom": "O209", "bonds_angstrom": {"H264": 0.985, "Hf179": 2.222, "Hf173": 2.253, "Hf148": 2.256}, "bond_angles_degrees": [91.8, 98.0, 101.1, 102.2, 134.9, 135.7]}], "end": [{"atom": "H264", "bonds_angstrom": {"O198": 0.992}}, {"atom": "O198", "bonds_angstrom": {"H264": 0.992, "Zn42": 1.976, "Zn38": 2.087, "Zn45": 2.268}, "bond_angles_degrees": [81.4, 95.0, 97.4, 100.9, 121.6, 139.4]}, {"atom": "O209", "bonds_angstrom": {"Hf179": 2.135, "Hf173": 2.151, "Hf148": 2.157}, "bond_angles_degrees": [99.3, 101.4, 135.4]}]}, "near_atoms_in_HSE06_angstrom": {"start": {"H264": [0.29, 0.17, -0.13], "O209": [0.68, 0.4, -1.01], "O198": [-0.84, -0.49, 1.06], "Zn38": [0.53, 0.54, 2.05], "Hf179": [-1.19, -0.18, -2.06], "Zn42": [0.05, -2.17, 1.1], "O188": [1.54, -1.95, -0.27], "O242": [-2.05, 1.31, -0.91], "O226": [2.29, 0.39, 1.17], "Zn45": [-2.65, 0.22, 0.7], "O253": [-0.75, -2.12, -1.71], "Hf148": [2.77, -0.43, -0.84], "O189": [-0.2, 2.33, 2.17], "In17": [-1.33, 2.92, 0.51], "Hf173": [1.19, 2.33, -2.06], "O229": [-0.25, 1.2, -3.2], "O202": [-0.55, 3.33, -1.38], "O231": [2.13, 3.04, -0.47], "O207": [2.78, 1.04, -2.52], "O249": [-2.95, 2.01, 1.67], "O257": [-4.09, -1.07, 0.57], "Zn59": [1.79, -2.21, 9.14], "O122": [0.86, -3.62, 11.69]}, "top, those over 0.1 Å from the start": {"H264": [0.0, 0.0, 0.0], "O198": [-0.73, -0.43, 0.89], "Zn38": [0.61, 0.59, 2.02], "Zn59": [1.72, -2.26, 9.34], "O122": [0.89, -3.25, 11.24]}, "end, those over 0.1 Å from the start": {"H264": [-0.28, -0.21, 0.25], "Zn38": [0.64, 0.61, 2.04], "Hf179": [-1.08, -0.17, -2.09], "Zn42": [0.1, -2.27, 1.16], "Zn45": [-2.85, 0.34, 0.54], "Zn59": [1.72, -2.26, 9.35], "O122": [0.89, -3.24, 11.24]}}, "other_routes_in_r²SCAN": ["Its top lies 0.14 eV over the given one's."], "run_times": ["r²SCAN relaxation in our DFT code (263 atoms): 108 s on 16 vCPUs (AMD EPYC).", "r²SCAN single point with a search for lower states in our DFT code, 4 runs (263 to 264 atoms): 173 to 315 s each on 32 vCPUs (AMD EPYC).", "sketches of the reaction's routes from a model of springs: 4 s on 2 vCPUs (AMD EPYC).", "searches for saddles and their ends with a learned potential, and not DFT (264 atoms): 10 s on one shared H100.", "r²SCAN single point in our DFT code, 2 runs (264 atoms): 79 to 91 s each on 16 vCPUs (AMD EPYC).", "r²SCAN relaxation of a reaction's end in our DFT code, 4 runs (264 atoms): 204 to 313 s each on 16 vCPUs (AMD EPYC).", "r²SCAN elastic band in our DFT code, 2 runs (264 atoms): 715 to 810 s each on 32 vCPUs (AMD EPYC).", "HSE06 relaxation in our DFT code (263 atoms): 42 s on one H200.", "HSE06 single point with a search for lower states in our DFT code (263 atoms): 1,211 s on 32 vCPUs (AMD EPYC).", "HSE06 relaxation of a reaction's end in our DFT code, 2 runs (264 atoms): 27 to 39 s each on one H200.", "HSE06 elastic band in our DFT code (264 atoms): 121 s on one H200.", "HSE06 single point with a search for lower states in our DFT code, 3 runs (264 atoms): 62 to 67 s each on one H200.", "HISS single point with a search for lower states in our DFT code, 3 runs (264 atoms): 82 to 95 s each on one H200.", "HISS single point with a search for lower states in our DFT code (263 atoms): 1,617 s on 32 vCPUs (AMD EPYC).", "r²SCAN displacements of hydrogen in our DFT code, 3 runs (264 atoms): 373 to 441 s each on 16 vCPUs (AMD EPYC, Intel Xeon)."]}